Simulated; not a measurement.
{"material": "amorphous SiO₂/largely crystalline HfO₂ with an oxide layer of 50% Dy and 50% Y", "family": "dipole layers between amorphous silica and largely crystalline hafnia", "design": {"dopant": "Dy", "codopant": "Y", "share": 50}, "added_cations_1e14_per_cm2": {"Dy": 3.63, "Y": 3.63}, "method": "Learned potentials made this structure. NEP89 quenched the two films, and PET-MAD relaxed them, and then, with every mass set to 25 u, melted the middle of the stack at 5000 K, held it at 3200 K for 4.5 ps, cooled it to 1400 K in 9 ps and then to 100 K, and relaxed it. r²SCAN in our DFT code at 500 eV (PAW, Γ point, dipole correction) then relaxed it for up to 12 steps, towards 0.12 eV/Å. Atoms tagged 0 stayed where the potentials put them, and those tagged 2 moved as one body. The undoped stacks' and crystalline oxides' values were calculated beforehand in our DFT code, with the same PAW files. A threshold shift is the vacuum step of a blank, which is the same stack with a layer of HfO₂, less this stack's. The learned potential is poor for open 4f shells, so it melted Y in place of Dy, and only the DFT relaxation tells the two apart. There Dy is trivalent, with its 4f electrons held in the core, so their levels are left out of the gap.", "check_against_measurements": "This method missed its check: for six elements, differences between mean shifts were 0.32 V off, where 0.25 was allowed and predicting no change gives 0.44. That supports a large change's direction, and not its size. The other quantities are unchecked. Measured with Dy alone, in other stacks: about −0.25 V from a 1 nm cap, of which an unknown share reached the interface (Van Elshocht et al., Journal of Vacuum Science and Technology B 27, 209, 2009). Measured with Y alone, in other stacks: −0.14 V for 0.1 nm of its oxide, and −0.22 V for 0.7 nm (Zheng et al., IEEE Transactions on Electron Devices, 2022).", "limits": "There is no silicon channel, gate metal or fixed charge, and the layer was put at the interface by hand. The potentials have no explicit long-range electrostatics. PET-MAD's energies favour large dipoles more than r²SCAN's do, so it probably exaggerates differences between layers. The slab's free faces can set its gap. The melt's height is fixed by an assumed volume for each oxide, which the added thickness mostly repeats.", "note": "This is one small glass. Its step scatters from glass to glass by 0.6 to 1.2 V, depending on the layer, so only the mean of many is a prediction. A state's shares are as our DFT code divides it among the atoms, and another division would give other shares.", "caution": "Some of these results are doubtful; see the notes after them.", "zero_of_the_shifts": "The blank only adds HfO₂ to HfO₂, which should shift nothing, yet its vacuum step lies 0.26 ± 0.05 V from that of the stack with no layer, for an unknown cause. So the zero of these shifts is unsure by about that much, and those from the blank were mostly more negative than the measured ones.", "threshold_shift_of_all_cells_V": {"mean": -0.301, "standard_error": 0.07, "cells": 128, "mean_from_the_stack_with_no_layer": -0.036}, "r2SCAN": {"vacuum_step_hafnia_less_silica_eV": -0.72, "slab_gap_eV": 4.512, "highest_filled_state_shares": {"O": 0.95, "Si": 0.0, "Hf": 0.03, "Y": 0.01, "Dy": 0.01}, "lowest_empty_state_shares": {"O": 0.41, "Si": 0.0, "Hf": 0.59, "Y": 0.0, "Dy": 0.0}, "threshold_shift_V": -0.296, "largest_force_left_eV_per_angstrom": 0.115, "dopants": {"Dy": {"effective_coordination_number": 4.91, "oxygen_bond_angstrom": 2.267, "share_of_its_oxygens_on_Si": 0.42, "share_of_its_oxygens_on_Hf": 0.47}, "Y": {"effective_coordination_number": 5.53, "oxygen_bond_angstrom": 2.269, "share_of_its_oxygens_on_Si": 0.43, "share_of_its_oxygens_on_Hf": 0.61}}, "Si_O_Si_bridges": 41, "oxygens_on_one_Si": 14, "O_O_bonds": 0}, "structure_from_the_learned_potentials": {"cell_angstrom": [10.5, 10.5, 29.0], "elements": "O Si O O O Si Si Si Si O O Si O O O O Si O O O O O O Si O Si O O O O O Si O O O O Si O O Si O O Si O Si Si O O O Si Si Si Si O Si Si O Si O O O Si Si O O O O O O O O O O Hf O O O Hf Hf Hf O O O Hf O O O O Hf Hf Hf Hf O Hf Hf O O O O O Hf Hf O O O Hf Hf Hf O O O O O O O Hf O O O O O O O Hf O O Hf Hf Hf O O Hf O O O O Hf O O O O O O Hf O O Y Y O Dy O O Dy Dy Y O Y O O Dy O O O O", "tags": "10011101111111000001100011010111011110101011100001010001110100000111000122221112212121111111212211222121222122221112111221121212211122112211221211111111111111111111", "positions_angstrom": [[4.546, 9.078, 11.785], [4.524, 10.298, 5.699], [1.972, 4.996, 6.245], [3.303, 10.36, 9.792], [4.942, 2.779, 10.118], [3.883, 2.683, 11.317], [3.104, 3.962, 6.815], [9.812, 4.699, 9.584], [5.917, 8.929, 10.854], [0.484, 8.381, 10.521], [9.092, 5.588, 16.381], [0.826, 8.547, 12.132], [3.784, 1.183, 11.934], [7.372, 2.402, 9.982], [4.598, 0.019, 7.337], [3.506, 0.895, 5.036], [0.924, 6.164, 6.71], [7.426, 4.479, 6.092], [9.435, 8.549, 8.409], [0.737, 4.172, 8.922], [6.655, 10.352, 11.176], [1.912, 10.171, 6.641], [0.801, 6.593, 8.279], [9.848, 1.529, 6.043], [10.29, 8.481, 15.717], [0.074, 5.228, 16.904], [3.828, 8.836, 5.475], [9.824, 4.05, 11.04], [4.62, 3.964, 6.148], [4.463, 3.617, 12.506], [2.491, 3.144, 10.631], [10.358, 7.512, 9.294], [3.237, 8.404, 7.993], [8.286, 1.386, 12.168], [7.791, 5.589, 12.912], [5.228, 6.174, 12.735], [3.369, 10.216, 11.409], [7.57, 10.186, 7.292], [0.109, 4.304, 18.334], [2.565, 8.672, 6.519], [10.17, 9.232, 13.036], [9.697, 3.078, 6.45], [7.794, 0.986, 10.703], [6.728, 7.593, 11.254], [6.671, 6.07, 11.9], [2.15, 1.126, 5.919], [9.974, 0.565, 7.356], [9.91, 5.659, 6.326], [6.497, 2.114, 6.679], [2.231, 4.442, 9.566], [7.138, 0.727, 6.109], [9.882, 9.626, 14.625], [8.919, 4.444, 6.798], [8.658, 4.427, 8.416], [4.135, 9.626, 8.622], [6.28, 3.612, 9.764], [5.456, 8.955, 9.312], [4.573, 4.887, 13.52], [6.092, 4.233, 8.294], [2.093, 9.632, 12.163], [2.488, 2.455, 6.815], [8.942, 10.105, 8.174], [6.124, 3.7, 6.751], [1.508, 7.546, 6.036], [8.492, 1.073, 5.264], [6.556, 4.865, 10.771], [8.746, 0.221, 9.661], [9.528, 6.29, 9.946], [3.309, 4.565, 8.28], [6.03, 0.002, 5.163], [0.724, 1.404, 5.186], [2.215, 5.622, 10.63], [3.559, 2.721, 22.146], [5.309, 3.837, 22.428], [0.062, 5.248, 21.946], [5.303, 5.208, 23.896], [3.393, 7.112, 18.032], [7.051, 9.994, 19.709], [7.046, 5.248, 19.624], [7.062, 1.254, 23.537], [7.06, 10.498, 21.955], [6.989, 8.743, 18.125], [1.808, 10.458, 23.909], [5.108, 2.69, 18.66], [7.057, 7.972, 22.138], [7.075, 3.435, 18.246], [1.822, 9.653, 20.311], [9.344, 2.794, 16.641], [1.862, 8.355, 17.269], [3.667, 10.345, 19.777], [0.099, 5.697, 19.931], [1.833, 2.878, 18.812], [3.548, 5.248, 21.946], [9.021, 2.67, 18.599], [8.813, 3.836, 22.43], [8.806, 5.211, 23.897], [0.194, 9.202, 18.177], [5.656, 0.883, 19.198], [8.815, 10.459, 23.907], [5.31, 10.459, 23.91], [5.307, 9.089, 22.437], [3.423, 5.753, 19.782], [3.556, 10.497, 21.953], [0.191, 0.531, 14.915], [0.062, 2.721, 22.148], [3.553, 6.499, 23.531], [1.81, 3.839, 22.434], [10.429, 10.305, 19.788], [0.061, 10.499, 21.949], [0.056, 7.973, 22.141], [5.313, 2.401, 23.957], [1.802, 7.652, 23.961], [8.774, 3.983, 20.245], [5.4, 3.963, 20.256], [5.228, 9.161, 20.315], [3.561, 1.252, 23.537], [3.449, 4.256, 18.291], [8.805, 6.46, 19.375], [5.344, 6.473, 19.709], [1.812, 2.401, 23.964], [5.307, 7.649, 23.959], [1.727, 6.772, 20.068], [1.747, 2.131, 17.016], [7.054, 6.502, 23.526], [8.481, 0.806, 19.026], [7.052, 5.247, 21.942], [5.442, 7.431, 17.716], [8.808, 9.089, 22.433], [0.062, 1.25, 23.537], [4.676, 2.331, 16.741], [0.578, 6.63, 17.594], [0.522, 2.439, 15.276], [7.064, 2.722, 22.143], [8.803, 7.651, 23.958], [3.169, 9.879, 17.894], [1.775, 4.235, 20.346], [1.805, 9.089, 22.434], [3.555, 7.972, 22.147], [2.505, 2.371, 14.687], [5.238, 7.519, 15.802], [1.806, 5.209, 23.908], [8.811, 2.402, 23.964], [8.841, 9.174, 20.361], [0.056, 6.503, 23.531], [3.076, 5.306, 13.958], [8.282, 9.875, 14.767], [4.128, 8.24, 14.188], [8.593, 3.527, 12.729], [4.901, 10.279, 14.492], [1.304, 5.104, 12.534], [6.691, 5.886, 17.629], [2.575, 8.925, 15.528], [7.315, 4.184, 16.01], [6.898, 0.665, 13.903], [3.312, 3.981, 15.936], [1.136, 4.555, 15.939], [8.991, 7.76, 17.362], [3.343, 1.819, 19.512], [1.275, 7.186, 12.82], [3.367, 0.648, 15.832], [10.485, 3.581, 13.712], [5.307, 4.526, 14.913], [7.422, 2.68, 14.459], [0.272, 1.779, 19.431]]}, "structure_after_r2SCAN": {"cell_angstrom": [10.5, 10.5, 29.0], "elements": "O Si O O O Si Si Si Si O O Si O O O O Si O O O O O O Si O Si O O O O O Si O O O O Si O O Si O O Si O Si Si O O O Si Si Si Si O Si Si O Si O O O Si Si O O O O O O O O O O Hf O O O Hf Hf Hf O O O Hf O O O O Hf Hf Hf Hf O Hf Hf O O O O O Hf Hf O O O Hf Hf Hf O O O O O O O Hf O O O O O O O Hf O O Hf Hf Hf O O Hf O O O O Hf O O O O O O Hf O O Y Y O Dy O O Dy Dy Y O Y O O Dy O O O O", "tags": "10011101111111000001100011010111011110101011100001010001110100000111000122221112212121111111212211222121222122221112111221121212211122112211221211111111111111111111", "positions_angstrom": [[4.471, 9.058, 11.692], [4.524, 10.298, 5.699], [1.972, 4.996, 6.245], [3.278, 10.385, 9.75], [4.972, 2.738, 10.081], [3.812, 2.66, 11.19], [3.104, 3.962, 6.815], [9.821, 4.712, 9.553], [5.877, 8.915, 10.829], [0.524, 8.426, 10.44], [8.776, 5.774, 15.997], [0.769, 8.63, 12.05], [3.795, 1.196, 11.888], [7.404, 2.429, 10.106], [4.598, 0.019, 7.337], [3.506, 0.895, 5.036], [0.924, 6.164, 6.71], [7.426, 4.479, 6.092], [9.435, 8.549, 8.409], [0.702, 4.164, 8.839], [6.584, 10.351, 11.154], [1.912, 10.171, 6.641], [0.801, 6.593, 8.279], [9.848, 1.529, 6.043], [10.129, 8.451, 15.45], [-0.263, 5.388, 16.543], [3.828, 8.836, 5.475], [9.799, 4.069, 11.001], [4.62, 3.964, 6.148], [4.255, 3.69, 12.334], [2.464, 2.943, 10.364], [10.367, 7.521, 9.269], [3.237, 8.404, 7.993], [8.297, 1.262, 12.202], [7.526, 5.586, 13.041], [5.012, 6.218, 12.503], [3.34, 10.25, 11.363], [7.57, 10.186, 7.292], [-0.29, 4.425, 17.935], [2.565, 8.672, 6.519], [10.022, 9.276, 12.843], [9.697, 3.078, 6.45], [7.79, 0.932, 10.738], [6.71, 7.596, 11.237], [6.541, 6.094, 11.906], [2.15, 1.126, 5.919], [9.974, 0.565, 7.356], [9.91, 5.659, 6.326], [6.497, 2.114, 6.679], [2.184, 4.354, 9.526], [7.138, 0.727, 6.109], [9.685, 9.643, 14.43], [8.919, 4.444, 6.798], [8.658, 4.427, 8.416], [4.135, 9.626, 8.622], [6.284, 3.6, 9.756], [5.456, 8.942, 9.28], [4.327, 4.972, 13.317], [6.092, 4.233, 8.294], [2.041, 9.715, 12.123], [2.488, 2.455, 6.815], [8.942, 10.105, 8.174], [6.124, 3.7, 6.751], [1.508, 7.546, 6.036], [8.492, 1.073, 5.264], [6.594, 4.834, 10.794], [8.717, 0.209, 9.656], [9.546, 6.307, 9.944], [3.309, 4.565, 8.28], [6.03, 0.002, 5.163], [0.724, 1.404, 5.186], [2.105, 5.434, 10.689], [3.125, 2.891, 21.742], [4.875, 4.008, 22.024], [-0.372, 5.418, 21.542], [4.869, 5.379, 23.493], [2.983, 7.278, 17.679], [6.618, 10.15, 19.316], [6.655, 5.395, 19.227], [6.628, 1.425, 23.133], [6.626, 10.668, 21.551], [6.568, 8.93, 17.704], [1.374, 10.628, 23.505], [4.714, 2.827, 18.269], [6.623, 8.142, 21.734], [6.666, 3.617, 17.816], [1.384, 9.815, 19.914], [8.944, 2.915, 16.266], [1.407, 8.501, 16.909], [3.229, 10.509, 19.381], [-0.276, 5.877, 19.523], [1.434, 3.026, 18.469], [3.114, 5.419, 21.542], [8.601, 2.818, 18.224], [8.379, 4.006, 22.026], [8.372, 5.381, 23.494], [-0.285, 9.328, 17.818], [5.229, 1.03, 18.824], [8.381, 10.629, 23.503], [4.876, 10.629, 23.506], [4.873, 9.259, 22.034], [3.018, 5.92, 19.39], [3.122, 10.667, 21.55], [-0.038, 0.546, 14.761], [-0.372, 2.892, 21.744], [3.119, 6.67, 23.127], [1.376, 4.009, 22.03], [9.987, 10.46, 19.397], [-0.373, 10.669, 21.546], [-0.378, 8.143, 21.737], [4.879, 2.572, 23.553], [1.368, 7.822, 23.557], [8.349, 4.127, 19.843], [4.997, 4.112, 19.861], [4.788, 9.301, 19.892], [3.127, 1.422, 23.133], [3.065, 4.395, 17.915], [8.404, 6.632, 19.03], [4.951, 6.61, 19.3], [1.378, 2.571, 23.56], [4.873, 7.819, 23.555], [1.341, 6.947, 19.748], [1.405, 2.358, 16.642], [6.62, 6.672, 23.122], [8.041, 0.975, 18.65], [6.618, 5.418, 21.538], [5.054, 7.578, 17.365], [8.374, 9.26, 22.03], [-0.372, 1.42, 23.134], [4.233, 2.358, 16.397], [0.203, 6.738, 17.354], [0.141, 2.508, 15.002], [6.63, 2.892, 21.74], [8.369, 7.821, 23.554], [2.667, 10.087, 17.508], [1.353, 4.415, 19.942], [1.371, 9.26, 22.03], [3.121, 8.142, 21.743], [2.09, 2.505, 14.279], [4.84, 7.525, 15.458], [1.372, 5.38, 23.504], [8.377, 2.572, 23.56], [8.396, 9.336, 19.964], [-0.378, 6.673, 23.127], [2.848, 5.424, 13.744], [8.078, 9.809, 14.634], [3.689, 8.235, 13.898], [8.247, 3.496, 12.439], [4.595, 10.302, 14.258], [0.985, 5.155, 12.55], [6.418, 6.126, 17.261], [2.218, 9.037, 15.194], [7.06, 4.371, 15.583], [6.63, 0.634, 13.814], [2.945, 4.039, 15.63], [0.803, 4.772, 15.542], [8.543, 7.858, 17.029], [2.936, 1.98, 19.165], [1.256, 7.293, 12.748], [2.966, 0.718, 15.429], [10.026, 3.684, 13.544], [5.012, 4.607, 14.717], [7.016, 2.708, 14.131], [-0.137, 1.915, 19.004]]}, "notes_on_the_results": {"known_limit": "Where our DFT code holds a lanthanide's 4f shell in the core, it uses pslibrary's PAW files with an added f projector. That projector was set by agreement with VASP, so a repeat in VASP isn't wholly independent. "}, "run_times": ["melt and quench of 2 cells with the learned potential PET-MAD, 64 runs (164 atoms): 2,441 to 5,552 s each on 4 vCPUs (AMD EPYC, Intel Xeon).", "r²SCAN relaxation in our DFT code, 128 runs (164 atoms): 108 to 2,228 s each on 16 vCPUs (AMD EPYC, Intel Xeon).", "HSE06 single point in our DFT code, 4 runs (164 atoms): 458 to 1,429 s each on 16 vCPUs (AMD EPYC, Intel Xeon)."]}